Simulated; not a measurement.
{"formula": "CrCo2ZnC", "space_group": "P4/mmm", "property": "magnetic ground state among collinear orders", "method": {"name": "r²SCAN", "program": "dft", "known_error": "On metals of V to Ni other than oxides and halides in our tests, it told rightly whether a magnet has a net moment or is an antiferromagnet in 82 of 96, made strong magnets' net moments 14% too large on average, and gave moments to 13 of 22 that have no magnetic order. Its competing phases and elements may have used any of our builds. Put on one zero, their energies agreed within 0.13 meV per atom in nine of ten, but about one magnetic run in fifty ended in another state."}, "notes": ["The moments are spins alone, and a site's is that within a sphere whose radius is about 0.4 of its atom's shortest bond.", "Moments that are too large can reverse the polarisation's sign, as they do in iron.", "r²SCAN puts the magnetic metals Cr, Fe and Co too low in energy beside many of their compounds, so one that has been made can seem unstable, most of all where that element is among its competing phases.", "In our tests r²SCAN made most magnetic metals' net moments too large, a few by over half. A weak moment can be several times too large, and even a large one may not be real."], "caution": "Some of these results are doubtful; see the notes after them.", "values": {"magnetic_order": "ferromagnetic", "kind_of_order_is_decided_in_this_method": true, "net_moment_μB_per_formula_unit": 4.45, "magnetisation_T": 0.95, "site_moments_μB": {"Cr": 1.9, "Co": 1.15, "Zn": -0.06, "C": -0.11}, "spin_polarisation_at_fermi_level_percent": -46, "list_of_orders": [{"order": "parallel spins", "energy_meV_per_magnetic_atom": 0}, {"order": "spins opposed in half of the Co–Co pairs at 2.66 Å, half of the Co–Cr pairs at 2.69 Å and all of the Cr–Cr pairs at 3.76 Å (0.9 μB on Co)", "energy_meV_per_magnetic_atom": 27}, {"order": "spins opposed in half of the Co–Co pairs at 2.66 Å, 1/4 of the Co–Cr pairs at 2.69 Å and half of the Cr–Cr pairs at 3.76 Å", "energy_meV_per_magnetic_atom": 83}, {"order": "spins opposed in all of the Co–Co pairs at 2.66 Å, half of the Co–Cr pairs at 2.69 Å and none of the Cr–Cr pairs at 3.76 Å", "energy_meV_per_magnetic_atom": 131}, {"order": "Co opposed to Cr (spins opposed in none of the Co–Co pairs at 2.66 Å, all of the Co–Cr pairs at 2.69 Å and none of the Cr–Cr pairs at 3.76 Å) (1.4 μB on Cr and 1.5 μB on Co)", "energy_meV_per_magnetic_atom": 159}]}, "structure": {"cell": {"a": 3.764, "c": 3.853}, "sites": [["Cr", "1a", 0, 0, 0], ["Co", "2e", 0, 0.5, 0.5], ["Zn", "1c", 0.5, 0.5, 0], ["C", "1b", 0, 0, 0.5]], "relaxed_in": "r²SCAN", "starting_structure": "a calculated one from the Alexandria database"}, "ground_state": {"method": "r²SCAN", "program": "dft", "energy_above_hull_meV_per_atom": 111}, "notes_on_the_results": {"notes": ["By their coarse meshes of k-points, the list's energies can be several meV off.", "The polarisation is averaged over about 0.1 eV, and is negative since it favours the minority spin.", "This is the lowest state found from 16 collinear starts. The list's distances and energies, per Cr or Co atom, are from rougher runs with fewer k-points, on the structure relaxed from parallel spins. With the two compared states relaxed and with the full k-points, the best other state lies 14.2 meV per Cr or Co atom higher. The list leaves out further states, from +83 up.", "The best other state, which lay at +27 meV per Cr or Co atom in the rougher runs, has relaxed into a structure that differs from the ground state's by a strain of up to 2.7%. A start with parallel spins that is relaxed from there reaches no clearly lower form."]}}